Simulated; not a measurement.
{"formula": "Li2CuCl3", "space_group": "Imm2", "property": "relaxed structure and formation energy", "method": {"name": "r²SCAN", "program": "dft", "known_error": "On oxides and halides in our tests, it missed measured formation enthalpies by 0.07 eV per atom and volumes by 1% on average. Its competing phases and elements may have used any of our builds. Put on one zero, their energies agreed within 0.13 meV per atom in nine of ten, but about one magnetic run in fifty ended in another state."}, "notes": ["A learned potential took the relaxation's first steps, and DFT finished it. No distortion of lower symmetry was looked for, except any that an order of spins or orbitals brings, so the crystal may be unstable against one.", "The hull is built from a list of measured and predicted phases of these elements, in the same method. Most of those were relaxed by a learned potential and then loosely by DFT, which in a few left the potential's cell as it was.", "In our tests the cohesive energies of 22 transition metals missed by 0.4 eV per atom on average, and a compound carries its elements' errors in proportion.", "A label such as Cl1 counts that element's sites, in the structure's order.", "The formation energy is relative to bcc Li, fcc Cu and Cl₂ molecules.", "r²SCAN binds monovalent Cu in halides too weakly against divalent Cu and the metal, by 0.3 to 0.5 eV for each Cu atom in our tests against measurement. So it makes the real CuCl, CuBr and CuI unstable, and halides with less Cu too stable.", "r²SCAN puts Cu's and Ag's filled d levels too high, so such a compound's gap is typically 1 to 2 eV too narrow, and can close."], "caution": "Some of these results are doubtful; see the notes after them.", "values": {"formation_energy_eV_per_atom": -1.56, "energy_above_hull_meV_per_atom": 22, "cohesive_energy_eV_per_atom": 3.38, "band_gap_eV": 2.72, "gap_is_direct": true, "least_direct_gap_eV": 2.72, "density_g_per_cm3": 2.55, "volume_Å3_per_atom": 19.94, "magnetic_order": "none", "dimensions_of_bonding": 3, "is_polar": true, "nearest_neighbours_Å": {"Cu–Cl": 2.33, "Li–Cl": 2.35}, "neighbours": {"Li": "4 Cl (2 at 2.35 and 2 at 2.36 Å) [LiCl₄ tetrahedron]", "Cu": "4 Cl at 2.33 Å [CuCl₄ tetrahedron]", "Cl1": "2 Cu at 2.33 Å and 2 Li at 2.36 Å", "Cl2": "1 Cu at 2.33 Å and 3 Li (2 at 2.35 and 1 at 2.36 Å)"}, "shortest_distances_of_other_pairs_Å": {"Li–Li": 3.81, "Li–Cu": 3.82, "Cu–Cu": 3.85}, "lowest_mixture_of_other_formulas": [{"formula": "LiCl", "space_group": "Fm-3m", "share_of_atoms": 0.667, "formation_energy_eV_per_atom": -2.071, "structure_is_from": "the Materials Project"}, {"formula": "Cu3Cl4", "space_group": "I-42m", "share_of_atoms": 0.292, "formation_energy_eV_per_atom": -0.693, "structure_is_from": "OQMD"}, {"formula": "Cu", "share_of_atoms": 0.042}], "energy_above_that_mixture_meV_per_atom": 22}, "structure": {"cell": {"a": 3.851, "b": 11.508, "c": 5.399}, "sites": [["Li", "4d", 0, 0.3345, 0], ["Cu", "2a", 0, 0, -0.0019], ["Cl", "2b", 0, 0.5, 0.741], ["Cl", "4d", 0, 0.1656, 0.7507]], "relaxed_in": "r²SCAN", "before_relaxation": {"source": "a calculated one from the Alexandria database", "space_group": "Imm2", "cell": {"a": 3.877, "b": 11.62, "c": 5.475}, "sites": [["Li", "4d", 0, 0.3336, 0], ["Cu", "2a", 0, 0, 0.0036], ["Cl", "2b", 0, 0.5, 0.741], ["Cl", "4d", 0, 0.1652, 0.7511]]}}, "notes_on_the_results": {"notes": ["Through its 4 Cl, Li shares corners with 7 Li (Li–Cl–Li 107 to 110°) and 5 Cu. Through its 4 Cl, Cu shares corners with 10 Li and 2 Cu (Cu–Cl–Cu 111°).", "Learned potentials relaxed some other structures of this formula and put them higher, and DFT didn't calculate them, so one may still be lower. The nearest is in space group Pnma, and is estimated to lie about 50 meV per atom higher.", "The relaxed crystal is itself among the listed phases, one from Alexandria.", "No moments survive from a start with parallel spins.", "The band gap is direct, at Γ. The valence bands are as high at the zone-boundary point k = (0, 1, 0), to within 0.01 eV. Here k is in the reciprocal axes of the conventional cell."]}, "run_times": {"relaxation_and_ground_state": ["The learned potential PET-MAD, first guess at the structure, which DFT may not use (6 atoms): 9 s on 4 vCPUs (AMD EPYC).", "r²SCAN single point, 2 runs (6 atoms): 13 s (72 k-points, spin-polarised) and 17 s (320 k-points) on 4 vCPUs (Intel Xeon).", "r²SCAN relaxation (6 atoms, 72 k-points, 4 steps): 11 s on 4 vCPUs (Intel Xeon).", "r²SCAN single point with band energies, 2 runs (6 atoms, 72 k-points): 5 s (bands at 15 k-points) and 21 s (bands at 108 k-points) on 4 vCPUs (Intel Xeon).", "Together these used 5.1 vCPU-minutes."]}}